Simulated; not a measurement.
{"formula": "WAl", "space_group": "Fd-3m", "property": "Bader charges", "method": {"name": "r²SCAN, with Bader's analysis of the density", "program": "our DFT code", "known_error": "In our tests on over 100 crystals, our DFT code's and VASP's mean charges of an element differed by 0.01 e in the median, and by about 0.3 e at most, in perchlorates, where our DFT code's match a calculation with all the electrons."}, "notes": ["A Bader charge is not an oxidation state: in a salt it's usually smaller, and in an alloy it also counts how the atoms share the space.", "Our own script averages the atoms' charges, and gives any maximum of the density on a bond between two like atoms of a non-metal or metalloid to those atoms.", "Electrons between the atoms, as in an electride, count as an atom's unless the density has a maximum there.", "The values leave out spin–orbit coupling."], "caution": "The crystal's structure or ground state is in some doubt; see the notes after the results.", "values": {"mean_charges_e": {"W": -1.57, "Al": 1.57}, "mean_basin_volumes_Å3": {"W": 22.8, "Al": 7.3}}, "structure": {"origin_choice": 2, "cell": {"a": 6.22}, "sites": [["W", "8a", 0.125, 0.125, 0.125], ["Al", "8b", 0.375, 0.375, 0.375]], "relaxed_in": "r²SCAN", "starting_structure": "a calculated one from the Alexandria database"}, "ground_state": {"method": "r²SCAN", "program": "our DFT code", "energy_above_hull_meV_per_atom": 78, "magnetic_order": "none"}, "notes_on_the_results": {"notes": ["The remaining notes are on the crystal's structure and ground state.", "Another structure of this formula, one from Alexandria in space group P4/nmm, lies 51 meV per atom below the crystal."]}, "run_times": {"this_property": ["Our DFT code, r²SCAN single point with Bader charges (4 atoms, 15×15×15 k-mesh): 27 s on 4 vCPUs (Intel Xeon)."]}}